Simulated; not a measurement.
{"formula": "LuSi", "space_group": "Cmcm", "property": "relaxed structure and ground state", "method": {"name": "LAK", "program": "VASP 6.6.1", "in_general": "The crystal is relaxed with density functional theory in VASP, a plane-wave PAW code, using LAK, a meta-GGA functional, with spin. DFT starts from a learned potential's guess (PET-MAD or PET-OMat) where that lies near the starting structure, and from the starting structure too where the guess goes far. A few collinear magnetic orders are tried wherever a moment survives, and the relaxation keeps the starting symmetry unless such an order lowers it. All this is at 0 K, for perfectly ordered crystals, without zero-point energy, spin–orbit coupling, a Hubbard U or long-range dispersion forces. VASP gives the energies, forces and stresses, and our own optimiser moves the atoms and the cell, with the stress corrected for the finite cutoff."}, "values": {"volume_Å3_per_atom": 20.13, "density_g_per_cm3": 8.38, "formation_energy_eV_per_atom": -0.747, "band_gap_eV": 0.0, "magnetic_order": "none"}, "structure": {"cell": {"a": 4.167, "b": 10.289, "c": 3.756}, "sites": [["Lu", "4c", 0, 0.1411, 0.25], ["Si", "4c", 0, 0.4226, 0.25]], "relaxed_in": "LAK", "starting_structure": "a calculated one from the Materials Project", "before_relaxation": {"space_group": "Cmcm", "cell": {"a": 4.155, "b": 10.261, "c": 3.744}, "sites": [["Lu", "4c", 0, 0.1407, 0.25], ["Si", "4c", 0, 0.4216, 0.25]]}}, "notes_on_the_results": {"notes": ["Relaxed LuSi: space group Cmcm, 4 atoms in the primitive cell, 20.13 Å³ per atom, 8.38 g/cm³", "Neighbours: Lu has 7 Si (4 at 2.88, 1 at 2.90 and 2 at 3.07 Å) and 6 Lu (2 at 3.46 and 4 at 3.59 Å). Si has 2 Si at 2.46 Å (99° apart) and 7 Lu (4 at 2.88, 1 at 2.90 and 2 at 3.07 Å).", "Formation energy: −0.747 eV per atom, from hcp Lu (space group P6_3/mmc, ferromagnetic in LAK, unlike the real metal) and Si (space group Fd-3m).", "Magnetism: no moments. No lower state came from starting with parallel spins.", "Band gap (LAK): none, so it is a metal. The density of states at the Fermi level, averaged over about 0.1 eV, is 0.42 per eV per atom."]}, "run_times": {"this_calculation": ["VASP, LAK single point, 3 runs (4 atoms, light settings): from 76 s (270 k-points) to 2.5 min (270 k-points, spin-polarised) on 4 vCPUs (AMD EPYC), summing to 5.5 min.", "The learned potential PET-OMat, finite-difference Hessian to precondition DFT's relaxation, 2 runs (4 atoms): 12 s each on 4 vCPUs (AMD EPYC).", "VASP, LAK relaxation, 2 runs (4 atoms): 3.3 min (240 k-points, 5 steps) and 12 min (1,408 k-points, 4 steps) on 16 vCPUs (AMD EPYC).", "VASP, LAK single point with band energies (4 atoms, 576 k-points, bands at 250 k-points): 2.6 min on 16 vCPUs (AMD EPYC).", "Together these used 5.2 vCPU-hours."]}}